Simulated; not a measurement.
{"property": "adsorption energy", "adsorbate": "SiMe3(NMe2)", "adsorbate_name": "(dimethylamino)trimethylsilane", "adsorbate_formula": "C5H15NSi", "surface": "Cu(100), with half a layer of Cl in fourfold hollows (c(2×2))", "definition": "The energy of the slab with one adsorbate, less those of the relaxed clean slab and the free adsorbate, so that a negative one means binding. It has no zero-point, thermal or spin–orbit term.", "method": "Plane-wave PAW DFT, with a dipole correction and Gaussian smearing of 0.2 eV, extrapolated to none. r²SCAN+rVV10 relaxed the slabs at a cutoff of 570 eV with a shifted 2×2 mesh, and their energies are single points with a shifted 4×4 mesh. rev-vdW-DF2 and vdW-DF2 each relaxed the lowest structure and its references again, with no search of its own (so a looser form may be lower in it) and with the slab scaled to its own lattice, at 510 eV (570 for vdW-DF2). The free adsorbate is in a box, at Γ with 0.01 eV of smearing, relaxed from a conformer that the learned potential OrbMol chose. The DFT code's cutoffs are the middle of a smooth edge, and its single points have its search for lower electronic states. The slab's runs have no spin.", "slab": "The slab was cut from the bulk crystal, with 4 atomic layers. The lowest 2 are held at the bulk's places. Its cell has 64 Cu and 8 Cl, and one adsorbate on one side, which is 0.99 per nm².", "search": "The learned potential PET-MAD with D3 and another learned potential proposed poses from 240 starts and 48 further moves. DFT took a few steps in 10 trials, and went on to relax 3. The search was for the whole molecule, and didn't look for its reactions, whose products may lie much lower. Starts were put in contact, so a barrier may lie between the gas and a structure here.", "known_errors": "This sort of face wasn't checked against measurements. On others r²SCAN+rVV10 mostly bound small adsorbates too strongly, with mean errors of 23% for atoms, radicals and CO on bare metals, 31% for other molecules there and 41% on bare conducting compounds. Against the RPA on its own structures, on Cu, Ru, Mo and TiN, r²SCAN+rVV10 bound molecules more strongly by 0.42 eV on average (44%, in 38 cases), and atoms and radicals by 0.45 eV (12%, in 17). rev-vdW-DF2 did so by 21% and 13%. In 70 random cases, two searches that were at least as thorough as this one differed by over 0.05 eV in five (by up to 1.2 eV, or about 50%), and in a sixth only one of them found a minimum with the molecule whole. So a lower structure is missed in a few per cent or more. In 25 cases, 1.3 to 2 times the area moved the energy by 0.02 eV on average (1%), and 0.19 at most. On ten metallic faces two more held layers moved CO's and O's energies by 0.06 eV on average (2%), and by 0.13 at most.", "adsorption_energy_eV": {"r²SCAN+rVV10": -0.58, "rev-vdW-DF2": -0.56, "vdW-DF2": -0.65}, "agreement": "The 3 functionals agree on the sign. They span 0.09 eV, or 16% of r²SCAN+rVV10's value.", "log10_of_the_desorption_rate_per_s": {"about": "Only an estimate, which takes the binding energy for the barrier. Its prefactor of 1e16 per second is assumed, and could be off by two or three powers of ten. Each 0.1 eV of error in the energy is about another, and r²SCAN+rVV10 mostly binds too strongly, so the true rate is probably higher, and may lie outside the range. A reaction may come first.", "150 °C": {"r²SCAN+rVV10": 9, "range_over_the_functionals": [8, 9]}, "300 °C": {"r²SCAN+rVV10": 11, "range_over_the_functionals": [10, 11]}}, "in_r²SCAN+rVV10": {"geometry": {"about": "A bond here is a distance within 0.4 Å of the sum of two covalent radii, or 0.3 Å with H.", "binding": "No atom of it is within bonding distance of the surface, and it has no ordinary hydrogen bond.", "pair_that_comes_nearest_to_a_bond_ang": {"adsorbate N to surface Cl": 3.15}, "height_of_its_lowest_C_over_the_outermost_Cl_ang": 2.85, "largest_move_in_the_slab_but_for_H_ang": {"Cl": 0.02}, "shortest_distance_to_its_periodic_images_ang": 4.87}, "parts_of_the_energy_eV": {"straining_the_slab": 0.0, "straining_the_adsorbate": 0.02, "between_its_periodic_images_without_the_slab": -0.01, "joining_the_two_in_those_shapes": -0.59}, "rVV10's_term_within_the_whole_eV": -0.43, "bader_charges_e": {"net_on_the_adsorbate's_atoms": 0.12}, "dipole_of_the_free_adsorbate_debye": 0.21, "work_function_clean_and_covered_eV": [5.36, 4.83], "other_relaxed_structures": [{"binding": "No atom of it is within bonding distance of the surface, and it has no ordinary hydrogen bond.", "energy_from_the_same_zero_eV": -0.5}], "structure": {"about": "In Å, from the slab's nearest atom, with z along the outward normal.", "cell_ang": [[10.07, 0.0, 0.0], [0.0, 10.07, 0.0], [0.0, 0.0, 28.0]], "adsorbate": ["Si -3.34 3.34 3.54", "C -3.50 3.49 5.40", "H -2.55 3.80 5.85", "H -4.25 4.24 5.68", "H -3.79 2.55 5.86", "C -2.82 5.00 2.85", "H -3.64 5.71 2.95", "H -2.57 4.93 1.79", "H -1.96 5.42 3.37", "C -5.00 2.80 2.85", "H -4.93 2.55 1.79", "H -5.72 3.61 2.95", "H -5.40 1.93 3.37", "C -2.43 0.74 3.02", "N -2.15 2.16 3.09", "C -0.74 2.46 3.02", "H -3.51 0.56 3.03", "H -1.98 0.19 3.86", "H -2.02 0.31 2.10", "H -0.57 3.53 3.04", "H -0.30 2.06 2.09", "H -0.19 2.00 3.86"], "nearest_atoms_of_the_slab": ["Cl 0.00 0.00 0.00", "Cl -2.52 2.52 -0.03", "Cl -5.05 5.05 -0.01", "Cl -5.04 0.01 0.01", "Cl -0.01 5.04 0.01", "Cl -2.52 7.57 0.01", "Cl -7.57 2.52 0.01", "Cu -3.79 3.79 -1.66", "Cu -3.79 1.27 -1.66", "Cu -1.27 3.79 -1.66"]}}, "as_the_other_functionals_relaxed_it": {"rev-vdW-DF2": {"lattice_longer_by_percent": 1.3, "distance_from_its_N_to_Cl_ang": 3.16}, "vdW-DF2": {"lattice_longer_by_percent": 5.4, "distance_from_its_N_to_Cl_ang": 3.21}}, "orbital_levels_from_the_vacuum_eV": {"about": "An empty level within 1.2 eV of the vacuum is left out.", "r²SCAN+rVV10": {"free_adsorbate": {"highest_filled": -4.97}}}, "runs_below": "They are those on the slab with its adsorbate, and any that ran out of memory. The references' had like inputs, and are left out with their warnings. The first steps were stopped after six on purpose, which the DFT code can call a failure.", "run_times": ["relaxations with a learned potential, and not DFT (94 atoms): 57 s on one shared H100.", "search for poses with the learned potential PET-MAD-S 1.6.0 and D3 (94 atoms): 1,609 s on 16 vCPUs (AMD EPYC).", "r²SCAN+rVV10 first steps from several poses in the DFT code, 3 runs (94 atoms): 1,130 to 1,490 s each on 8 vCPUs (AMD EPYC, Intel Xeon).", "r²SCAN+rVV10 relaxation, 2 runs (94 atoms): 119 to 890 s each on 8 vCPUs (AMD EPYC).", "r²SCAN+rVV10 single point, 2 runs (94 atoms): 410 to 785 s each on 16 vCPUs (AMD EPYC, Intel Xeon).", "rev-vdW-DF2 relaxation (94 atoms): 1,048 s on 8 vCPUs (Intel Xeon).", "rev-vdW-DF2 single point (94 atoms): 132 s on 16 vCPUs (AMD EPYC).", "vdW-DF2 relaxation (94 atoms): 773 s on 8 vCPUs (Intel Xeon).", "vdW-DF2 single point (94 atoms): 168 s on 16 vCPUs (Intel Xeon)."]}